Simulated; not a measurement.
{"formula": "KLuW2O8", "space_group": "C2/c", "property": "sound speeds, the Debye temperature, and rough estimates of the thermal conductivity", "method": {"name": "Christoffel's equation for sound, starting from the crystal as relaxed in r²SCAN+rVV10", "program": "dft", "run_in": "r²SCAN+rVV10", "by_quantity": ["Debye temperature, longitudinal speed of sound, transverse speed of sound: r²SCAN+rVV10, from the elastic constants"], "in_general": "The elastic constants, from strained cells in the ground state's own method, give the speeds and the Debye temperature. Cahill's model gives the conductivity of a glass, and Slack's formula a rough one for the crystal, with no scattering calculated and the anharmonicity guessed from Poisson's ratio. In our test on 51 measured crystals, with r²SCAN's elastic constants, Slack's was typically off by a factor of 2.6, either way. The ground state's own program gives the stresses. Our own scripts fit the elastic constants to them, and apply the published formulas."}, "values": {"longitudinal_sound_speed_of_a_polycrystal_in_km/s": 4.77, "shear_sound_speed_of_a_polycrystal_in_km/s": 2.47, "Debye_mean_of_the_sound_speeds_in_km/s": 2.72, "highest_sound_speed_in_any_direction_in_km/s": 5.37, "lowest_sound_speed_in_any_direction_in_km/s": 1.67, "acoustic_impedance_of_a_polycrystal_in_MRayl": 37.0, "Debye_temperature_from_the_elastic_constants_in_K": 347, "least_lattice_thermal_conductivity_at_300_K_by_Cahill's_model_in_W/(m_K)": 0.9, "lattice_thermal_conductivity_at_300_K_by_Slack's_formula_in_W/(m_K)": 2.0}, "structure": {"cell": {"a": 10.542, "b": 10.196, "c": 7.45, "beta": 130.65}, "sites": [["K", "4e", 0, 0.2005, 0.25], ["Lu", "4e", 0, 0.7723, 0.25], ["W", "8f", 0.1983, 0.5, 0.2356], ["O", "8f", 0.0231, 0.39, 0.9689], ["O", "8f", 0.1227, 0.0828, 0.687], ["O", "8f", 0.1923, 0.4231, 0.4458], ["O", "8f", 0.2228, 0.1596, 0.1222]], "relaxed_in": "r²SCAN+rVV10", "starting_structure": "a measured one from the Crystallography Open Database"}, "notes_on_the_results": {"notes": ["Sound, from the elastic constants by the DFT code's r²SCAN+rVV10: in a polycrystal 4.77 km/s lengthwise and 2.47 in shear, from a bulk modulus of 114 GPa, a shear modulus of 47.3 GPa and a density of 7.76 g/cm³. Its acoustic impedance is 37.0 MRayl.", "The three waves' speeds in km/s are 4.38, 2.96 and 2.00 along a; 4.98, 3.13 and 1.67 along b; 4.96, 3.04 and 2.49 along c. Over all directions they range from 1.67 to 5.37.", "Debye temperature: 347 K, from a mean speed of 2.72 km/s, which is over the single crystal's directions and weights the slowest waves most.", "Cahill's model gives 0.90 W/(m K) at 300 K for the conductivity that its lattice would have as a glass, which is roughly the least that it could have.", "Slack's formula gives 2 W/(m K) at 300 K, for 24 atoms in the primitive cell and a Grüneisen parameter of 1.89, which is only guessed from Poisson's ratio, 0.32. No scattering of phonons was calculated."]}, "run_times": {"this_calculation": ["r²SCAN+rVV10 relaxation in a fixed cell for the elastic constants, 9 runs (24 atoms, 60 k-points): from 17 s (5 steps) to 38 s (6 steps) on 16 vCPUs, summing to 3.8 min."]}}